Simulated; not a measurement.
{"material": "amorphous Zr₀.₈Hf₀.₂O₂ on monolayer MoTe₂", "family": "amorphous insulators on monolayer channels", "design": {"channel": "MoTe2", "host": "Zr", "guest": "Hf", "share": 0.2, "nitrogen": 0}, "what": "band alignment of amorphous Zr₀.₈Hf₀.₂O₂ and monolayer MoTe₂, as the mean of 16 stacks", "method": "A stack is periodic, with one perfect trigonal prismatic sheet of 12 formula units between the two faces of a film of the insulator. The film was melted and quenched alone by the learned potential PET-MAD, with every mass set to 25 u, and four hydrogens on each face, which extra anions balance (two H₂O in an oxide). Restraints kept it within 21 Å, the anions apart, and each hydrogen on an anion near its face. That potential, with D3's dispersion, laid the sheet on the film and set the stack's height. Then r²SCAN+rVV10 relaxed its atoms for up to about eight steps at Γ, and r²SCAN at one other k-point lined up the sheet and the film's middle by the potentials at their atoms. The insulator's edges are medians over 6 cells of the glass alone, which PET-MAD quenched and r²SCAN relaxed. They are from PBE0 with 1/ε∞ of exact exchange, in one snapshot of PET-MAD's zero-point and 300 K vibrations. The sheet is cut from the 2H crystal, as r²SCAN+rVV10 relaxes that. Its edges are the free sheet's in HSE06, each moved as spin–orbit coupling moves r²SCAN's. The code is our DFT code, but for the crystal, the spin–orbit shifts and the glass's ε∞, which are VASP's. The optical permittivity is from r²SCAN in VASP.", "check_against_measurements": {"summary": "This method failed its check, against 20 barriers for holes by photoemission on MoS₂ and WS₂ of one or more layers. A change of insulator was 1.31 eV off (root mean square), where 0.5 was allowed and predicting no change gives 1.28. The values were 1.0 eV off, and the worst, one each of TiO₂ and ZnO, 2.5 eV. Three changes of channel on silica were 0.95 eV off, against 0.57. Six conduction edges by internal photoemission were from 0.4 eV too low to 1.4 eV too high. These figures are from before hydrogen was tethered to the anions in the melt. The channel's gap, which the barrier for electrons subtracts, is unchecked, as are the density, the permittivity and the bonds.", "properties": {}}, "caveats": ["The barriers rest on the dipoles of the film's faces, which the potential and the assumed amount of hydrogen set, and the standard errors leave that out. The potential feels no long-range field, and nothing keeps a film unpolarised. So a stack's barriers are for the film's middle, between faces whose own can differ by 2 eV. An insulator that is grown on a sheet may meet it quite differently, and its screening of the sheet's gap isn't included.", "A stack has a gap if r²SCAN gives it over 0.3 eV at its one k-point. The others are averaged in, and the mean is unsound if they are the majority.", "By our own rule, a cell is partly crystallised if its cations' strongest Bragg peak is over half a perfect crystal's. Glassy ones have 0.15 to 0.4 of it, and some lie between.", "The hybrid's gaps of these glasses can miss those of real films by about 2 eV either way. Silica's is 9.9 eV against a measured 8.9 (Afanas'ev and Stesmans, 2000).", "The quick quench leaves defects in some films, such as molecules of water, or silicon with under four anions."], "percent_of_stacks_with_a_gap": 100.0, "channel_gap_ev": 1.373, "values": {"electron_barrier_ev": 1.319, "hole_barrier_ev": 2.832, "insulator_gap_ev": 5.524, "density_g_cm3": 6.106, "optical_permittivity": 4.51}, "standard_errors_of_sampling": {"electron_barrier_ev": 0.096, "hole_barrier_ev": 0.079, "insulator_gap_ev": 0.081, "density_g_cm3": 0.049, "optical_permittivity": 0.043}, "standard_deviation_between_stacks_ev": 0.263, "with_the_glass_edges_from": {"r2scan": {"electron_barrier_ev": 0.847, "hole_barrier_ev": 2.028}, "hse06": {"electron_barrier_ev": 1.225, "hole_barrier_ev": 2.743}, "dielectric_dependent_pbe0_at_rest": {"electron_barrier_ev": 1.491, "hole_barrier_ev": 2.96}}, "partly_crystallised_but_counted_with_the_rest": {"stacks": "0 of 16", "cells_of_the_glass": "0 of 6"}, "estimate_for_four_sheets": {"how": "No such stack was calculated. Four free sheets' edges are placed by the potentials at their outermost sheet's atoms, in the monolayer's line-up. They are from a 6×6 k-mesh, which can widen the gap by about 0.1 eV.", "electron_barrier_ev": 1.339, "hole_barrier_ev": 2.825, "channel_gap_ev": 1.36}, "definitions": "The barrier for holes is the channel's valence edge less the insulator's, and that for electrons is the insulator's conduction edge less the channel's. By our own rule, the glass's valence edge passes over one filled level for every 20 anions, which in oxides usually puts it 0.2 to 0.7 eV under the highest, and with nitrogen can put it further. Its conduction edge passes over up to as many empty levels that are spread over fewer than ten atoms.", "run_times": ["r²SCAN and HSE06 on the channel in our DFT code, 2 runs (3 to 12 atoms): 17 to 235 s each on 16 vCPUs (AMD EPYC, Intel Xeon).", "melt, quench and vibrations of the glass with PET-MAD, 6 runs (105 atoms): 776 to 2,480 s each on 4 vCPUs (AMD EPYC, Intel Xeon).", "r²SCAN relaxation of the glass in our DFT code, 6 runs (105 atoms): 126 to 591 s each on 16 vCPUs (AMD EPYC, Intel Xeon).", "levels of the glass in our DFT code, once with HSE06 and twice with dielectric-dependent PBE0, 6 runs (105 atoms): 230 to 538 s each on 16 vCPUs (AMD EPYC, Intel Xeon).", "melt and quench of the film with PET-MAD, 16 runs (147 atoms): 1,835 to 2,828 s each on 4 vCPUs (AMD EPYC).", "relaxation of the sheet on the film with PET-MAD and D3, 16 runs (183 atoms): 427 to 853 s each on 4 vCPUs (AMD EPYC).", "r²SCAN+rVV10 relaxation of the stack in our DFT code, 16 runs (183 atoms): 110 to 487 s each on 16 vCPUs (AMD EPYC, Intel Xeon)."]}